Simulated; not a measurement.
{"formula": "In2(CN2)3", "space_group": "R-3c", "property": "point defect", "of": {"defect": "O on N's site"}, "method": {"name": "r²SCAN supercell at one k-point, searched from several starting structures in PBEsol, corrected for its size, and set against HSE06's band edges", "program": "VASP 6.6.1, with our DFT code for the band edges and the permittivity, and pydefect 0.10.1 for the correction"}, "notes": ["Charges from +1 to −1 were calculated, in a supercell of 66 atoms whose images lie 10.3 Å apart. There, at one mean-value k-point, away from Γ, VASP relaxed ten defect structures with PBEsol, and then, with r²SCAN, the best at each charge that the defect held. A relaxation stops, often at its first step in the second functional, once it is predicted to gain under 4 meV more in the first or 8 meV in the second, and that gain is counted. One that runs out of steps may have up to 50 meV left. The size correction (after Kumagai and Oba) uses a static permittivity of 6.3 to 14.2 by axis.", "The remaining notes are on the crystal's structure and ground state.", "The gap in r²SCAN is typically 20 to 30% too narrow, by our tests."], "caution": "Some of these results are doubtful; see the notes after them.", "structure": {"cell": {"a": 6.094, "c": 28.914}, "sites": [["In", "12c", 0, 0, 0.1638], ["C", "18e", 0.303, 0, 0.25], ["N", "36f", 0.0047, 0.3987, 0.9574]], "relaxed_in": "r²SCAN", "starting_structure": "a calculated one from the Alexandria database"}, "values": {"host_band_gap_eV": 3.37, "stable_charges": [1, 0], "further_charges_may_be_stable": true, "transition_levels": [{"charges": "+1/0", "above_valence_band_eV": null, "below_conduction_band_eV": null}], "formation_energy_with_fermi_level_at_valence_band_top_eV": {"+1": -0.68, "0": null, "-1": 5.53}, "formation_energy_with_fermi_level_in_mid_gap_eV": 1.0, "growth_for_these_energies": {"chemical_potentials_from_elements_at_0_K_eV": {"O": -2.96, "N": -0.02}, "in_equilibrium_with": ["elemental C", "solid InN from the Materials Project", "solid In₂O₃ from the Materials Project"]}, "unpaired_electrons": {"+1": 0, "0": 1}}, "ground_state": {"method": "r²SCAN", "program": "our DFT code", "energy_above_hull_meV_per_atom": 0, "magnetic_order": "none"}, "notes_on_the_results": {"notes": ["Aligned by the mean electrostatic potential, HSE06's valence-band top lies 0.48 eV below r²SCAN's, and its conduction-band bottom 0.25 eV above r²SCAN's, whose gap is 2.64 eV with the supercell's settings. Unless it is said below, a deep level stays put while those edges move, so its depth changes by that edge's shift.", "It isn't known whether the defect can turn negative.", "At a charge of +1, it has 1 C at 1.21 Å, where N had 1 C at 1.22 Å. At a charge of 0 the defect has the localised electron. 33% of its orbital is on one C, with 18% on one N, 17% on one O and 8% on one In nearby. The C's bond to N, of 1.19 Å, lengthens by 0.05 Å, and its bond to O, of 1.21 Å, lengthens by 0.07 Å. The angle between those two bonds closes from 178° to 141°.", "At a charge of −1 it or the atoms near it can rearrange, but the best such structure that was found misses being stable by 0.37 eV where it comes nearest: it has 1 C at 1.36 Å, where N had 1 C at 1.22 Å.", "By these energies the crystal can't form from N₂ at 1000 K and 1 bar (−1.03 eV for N), so the growth that needs the least of that gas is taken, whether or not it is the best.", "The following capture's numbers are only for information, and aren't settled, since the energy of one of its two charges isn't. At a charge of 0 the defect can capture a hole from the valence-band top, which frees 2.47 eV. The atoms then move, by 2.8 amu^½ Å in mass-weighted distance, and give 1.70 eV to phonons, so the emission peaks at 0.77 eV. Of that relaxation, 0.29 eV is the correction for the cell's size, mostly for the ions' polarisation beyond it. The motion and its forces are only those within the cell. By the forces that set off that motion, the phonons' mean energy is 89 meV, and so the Huang–Rhys factor is 19. That makes the band 0.92 eV wide at half its height in the cold, and 0.95 eV at 300 K. The two states' parabolas cross 0.09 eV up, which is the classical barrier to capture without light. Any error in HSE06's gap passes into these energies.", "At a charge of 0 the electron is loosely trapped. In our tests such ones came out up to 1.1 eV deeper than in HSE06, so that charge's energy and levels aren't settled.", "These numbers aren't settled, and are only for information. With the Fermi level at the valence-band top, the formation energy came out at 1.79 eV at a charge of 0. A localised carrier's energy is from an orbital of the distorted cell without it, and moves with its band edge from r²SCAN to HSE06. Counted from the valence-band top, the runs put the level (+1/0) at 2.47 eV.", "With the Fermi level less than 0.68 eV above the valence-band top its energy is below zero, so it would form until it had pushed the Fermi level back.", "Only the nearest neighbours are listed, so longer bonds may be left out. HSE06 often makes so wide a gap too narrow, by a few tenths of an eV or, in the widest, by over 2 eV, so levels may lie further from one edge or both than is given, and one just inside the true gap may be missed. The edges' error also passes into the formation energies of charged states, and of those with a shallow or localised carrier."], "on_the_method": {"known_error": "Twenty donors' levels were 0.15 eV from measured ones on average, but the seven deeper than 0.1 eV were 0.4 off and the worst 1.4; formation energies were 0.5 eV off for Schottky and Frenkel pairs, nearly all in halides, and a like calculation of neutral oxygen vacancies was 0.8 eV off."}}, "run_times": {"this_property": ["Our DFT code, r²SCAN single point (22 atoms, 32 k-points): 6 s on 4 vCPUs (Intel Xeon Platinum 8375C).", "Our DFT code, HSE06 single point with band energies (22 atoms, 32 k-points, bands at 1 k-point): 28 s on 16 vCPUs (AMD EPYC).", "Our DFT code, r²SCAN single point with band energies (22 atoms, 64 k-points, bands at 4 k-points): 2 s on one H100 GPU.", "Our DFT code, r²SCAN DFPT Γ-point phonons, permittivity and Born charges with their ground state (22 atoms, 49 k-points, further k-points of its own for the field's response): 2.1 min on 4 vCPUs (AMD EPYC).", "pydefect, finite-size charge corrections, 12 runs: 2 to 3 s each on 4 vCPUs (Intel Xeon), summing to 31 s.", "Its runs, timed or not, include those on the perfect crystal, and any on an element, but not those behind its hull of competing phases."]}}